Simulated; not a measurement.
{"formula": "CeMg2H7", "space_group": "P4_12_12", "property": "band gap", "method": {"name": "HSE06, without phonons or spin–orbit coupling", "program": "dft", "known_error": "We have no test on such magnets, and in our tests on 44 magnetic insulators of 3d metals HSE06 missed the measured gap by 0.7 eV on average."}, "notes": ["The remaining notes are on the crystal's structure and ground state.", "r²SCAN leaves the 4f electron of trivalent Ce at the Fermi level, which can make an insulator a metal. A partly filled 4f shell has several states in r²SCAN, and a calculation can end in one that is up to 0.1 eV per atom above the lowest.", "r²SCAN can choose the wrong magnetic order, or give one to a crystal that really has none."], "caution": "The crystal's structure or ground state is in some doubt; see the notes after the results.", "values": {"band_gap_eV": 3.08, "gap_type": "direct", "valence_top_at": "M", "conduction_bottom_at": "M", "least_direct_gap_eV": 3.08}, "structure": {"cell": {"a": 6.28, "c": 9.435}, "sites": [["Ce", "4a", 0.2277, 0.2277, 0], ["Mg", "8b", 0.025, 0.7372, 0.9004], ["H", "4a", 0.7413, 0.7413, 0], ["H", "8b", 0.0352, 0.9657, 0.3793], ["H", "8b", 0.0626, 0.4285, 0.8231], ["H", "8b", 0.1614, 0.6961, 0.5046]], "relaxed_in": "r²SCAN", "starting_structure": "a calculated one from the Materials Project"}, "ground_state": {"method": "r²SCAN", "program": "dft", "energy_above_hull_meV_per_atom": 4, "band_gap_eV": 0.74, "magnetic_order": "ferromagnetic", "kind_of_order_is_decided_in_this_method": false}, "notes_on_the_results": {"notes": ["Both edges belong to the majority spin.", "The valence bands are as high at Γ, to within 0.01 eV.", "The remaining notes are on the crystal's structure and ground state.", "The magnetic order is undecided, since the lowest states are too close to rank with confidence.", "The gap depends on the order: in r²SCAN and on the same k-points, another state, with opposed spins and no net moment, has a gap that is 0.08 eV wider."]}, "run_times": {"this_property": ["HSE06 single point with band energies (40 atoms, 32 k-points, bands at 3 k-points, spin-polarised): 11 min on 16 vCPUs (AMD EPYC)."]}}